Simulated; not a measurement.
{"formula": "Bi2ZnB2O7", "space_group": "Pba2", "property": "spin–orbit splittings at the band edges", "method": {"name": "r²SCAN with spin–orbit coupling", "program": "dft", "known_error": "In our tests on 11 semiconductors with no atom heavier than tellurium, r²SCAN's split-off energies were typically 5% under the measured ones (in Carrier and Wei, arXiv:cond-mat/0403409), while its gaps are usually too narrow, and its spin splittings have had only one test against measurement (Sakano et al., arXiv:1205.3005)."}, "notes": ["The bands, and so the gap, were made self-consistent with spin–orbit coupling, with no atom moved.", "Coordinates of k are in the reciprocal axes of the conventional cell.", "The remaining notes are on the crystal's structure and ground state.", "With spin–orbit coupling a gap in r²SCAN is usually too narrow, so it needn't be nearer the real one than the gap without."], "caution": "The crystal's structure or ground state is in some doubt; see the notes after the results.", "values": {"r²SCAN_gap_without_the_coupling_eV": 2.96, "r²SCAN_gap_with_the_coupling_eV": 2.67, "valence_top_at": "near k = (0.08, 0, 0)", "conduction_bottom_at": "near k = (0.04, 0, 0.5)", "valence_spin_splitting_meV": 7, "valence_spin_splitting_coefficient_α_eV_Å": 0.08, "conduction_spin_splitting_meV": 23, "conduction_spin_splitting_coefficient_α_eV_Å": 0.47}, "measured": ["Measured on Bi2ZnOB2O6 (phase not stated): band gap 3.03 eV."], "structure": {"cell": {"a": 10.832, "b": 11.007, "c": 4.903}, "sites": [["Bi", "4c", 0.0155, 0.1873, 0], ["Bi", "4c", 0.1801, 0.5326, -0.0025], ["Zn", "4c", 0.241, 0.2597, 0.5087], ["B", "4c", 0.0151, 0.6271, 0.4552], ["B", "4c", 0.1158, 0.9801, 0.495], ["O", "2a", 0, 0, 0.6196], ["O", "2b", 0, 0.5, 0.3651], ["O", "4c", 0.0214, 0.6411, 0.751], ["O", "4c", 0.086, 0.298, 0.3315], ["O", "4c", 0.1306, 0.672, 0.3134], ["O", "4c", 0.1346, 0.0233, 0.2399], ["O", "4c", 0.198, 0.9157, 0.6429], ["O", "4c", 0.2, 0.175, 0.8421]], "relaxed_in": "r²SCAN", "starting_structure": "a measured one from the Crystallography Open Database"}, "ground_state": {"method": "r²SCAN", "program": "dft", "energy_above_hull_meV_per_atom": 0, "magnetic_order": "none"}, "notes_on_the_results": {"notes": ["Without the coupling, neither edge is a threefold level that lies clear of the other bands, so no split-off energy is given.", "Spins at the valence edge: the band's two branches lie 7.5 meV apart. The edge lies 0.048 Å⁻¹ from Γ, where time reversal makes them meet, and 2.9 meV higher than the band there. Near Γ they part by 2αk, with a linear coefficient α of 0.08 eV Å along [1 0 0], under 0.05 along [0 1 0], and next to nothing at right angles to both. The spins circle round the point at right angles to k, in Rashba's pattern. Their component along any one axis makes up at most 84% of their squared length, with each direction of k weighted by its splitting squared. Rashba's pattern makes up 87% of the spins' squared length, with the same weights.", "Spins at the conduction edge: the band's two branches lie 23 meV apart. The edge lies 0.024 Å⁻¹ from the zone-boundary point k = (0, 0, 0.5), where time reversal makes them meet, and 7.1 meV lower than the band there. Near that point they part by 2αk, with a linear coefficient α of 0.47 eV Å along [1 0 0], 0.17 along [0 1 0], and next to nothing at right angles to both. The spins mix Rashba's pattern with Dresselhaus's. Their component along any one axis makes up at most 88% of their squared length, with each direction of k weighted by its splitting squared. Rashba's pattern makes up 83% of the spins' squared length, with the same weights.", "The remaining notes are on the crystal's structure and ground state.", "The ground state's band edges weren't searched for again with spin–orbit coupling, so its gap with that may be too wide.", "Without spin–orbit coupling, a wide gap in r²SCAN of an oxide of Bi is typically within about 10% of the measured edge of absorption."]}, "run_times": {"this_property": ["r²SCAN+SOC single point with band energies (48 atoms, 16 k-points, with a search for the band edges over many further k-points): 4.8 min on 16 vCPUs (AMD EPYC)."]}}